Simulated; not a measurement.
{"formula": "BiScSe3", "space_group": "R3m", "property": "infrared spectrum", "method": {"name": "r²SCAN+rVV10, from the harmonic vibrations at Γ and the Born charges, with the response to a field in r²SCAN", "program": "dft", "known_error": "In our tests of r²SCAN on 200 measured infrared and Raman lines of 41 crystals, half of the frequencies were within 1.6% and nine in ten within 7%, soft ones worst, but no intensity was compared with a measurement."}, "notes": ["By symmetry, the optical modes are 4A1 + 4E, seen in both Raman and infrared spectra.", "Only a few kinds of bond are examined in naming a mode's motion, so it may also stretch others.", "The lines are at their harmonic, transverse frequencies. Stability away from Γ wasn't calculated. Intensities are areas, averaged over directions and for a mole of the formula as it's written. A relative one has the largest as 100. Brackets give the direction of the field that is absorbed. Only the main shares of the kinetic energy are given.", "r²SCAN can greatly overstate the polar distortion of a salt of Pb or Bi, and the frequencies and the static permittivity may then be well off.", "The remaining notes are on the crystal's structure and ground state.", "Without spin–orbit coupling, the gap in r²SCAN+rVV10 of a compound of Pb, Bi or Po can be far wider than the real one, as it is in PbTe and Bi₂Te₃.", "With spin–orbit coupling a gap in r²SCAN+rVV10 is usually too narrow, so it needn't be nearer the real one than the gap without."], "caution": "Some of these results are doubtful; see the notes after them.", "values": {"infrared_active_lines": 8, "strongest_line_cm-1": 202, "its_intensity_km_per_mol": 1103, "total_intensity_km_per_mol": 2255, "highest_polar_longitudinal_frequency_cm-1": 279, "lines": [{"frequency_cm-1": 49, "symmetry": "E (⊥ c)", "relative_intensity": 10, "raman_active": true, "kinetic_energy": "Se 47%, Bi 38%, Sc 15%"}, {"frequency_cm-1": 88, "symmetry": "A1 (∥ c)", "relative_intensity": 3, "raman_active": true, "kinetic_energy": "Se 63%, Bi 27%"}, {"frequency_cm-1": 108, "symmetry": "E (⊥ c)", "relative_intensity": 59, "raman_active": true, "kinetic_energy": "Se 85%", "motion": "stretches Bi–Se and Sc–Se"}, {"frequency_cm-1": 143, "symmetry": "E (⊥ c)", "relative_intensity": 15, "raman_active": true, "kinetic_energy": "Se 89%", "motion": "stretches Bi–Se"}, {"frequency_cm-1": 166, "symmetry": "A1 (∥ c)", "relative_intensity": 2, "raman_active": true, "kinetic_energy": "Se 99%", "motion": "stretches Bi–Se"}, {"frequency_cm-1": 201, "symmetry": "A1 (∥ c)", "relative_intensity": 2, "raman_active": true, "kinetic_energy": "Se 69%, Bi 30%", "motion": "stretches Bi–Se"}, {"frequency_cm-1": 202, "symmetry": "E (⊥ c)", "relative_intensity": 100, "raman_active": true, "kinetic_energy": "Sc 68%, Se 32%", "motion": "stretches Sc–Se"}, {"frequency_cm-1": 265, "symmetry": "A1 (∥ c)", "relative_intensity": 14, "raman_active": true, "kinetic_energy": "Sc 80%, Se 19%", "motion": "stretches Sc–Se"}]}, "structure": {"cell": {"a": 3.987, "c": 28.801}, "sites": [["Sc", "3a", 0, 0, 0], ["Bi", "3a", 0, 0, 0.2025], ["Se", "3a", 0, 0, 0.3784], ["Se", "3a", 0, 0, 0.6088], ["Se", "3a", 0, 0, 0.8137]], "relaxed_in": "r²SCAN+rVV10", "starting_structure": "a guess, made by putting other elements into a structure that a learned potential had relaxed, and scaling its cell"}, "ground_state": {"method": "r²SCAN+rVV10", "program": "dft", "energy_above_hull_meV_per_atom": 42, "magnetic_order": "none"}, "notes_on_the_results": {"notes": ["The Born charges, as means over directions and each element's atoms, are 3.80 for Sc, 4.25 for Bi and −2.68 for Se. A line's dipole needn't follow from the mean Born charges, since their principal values run from 2.13 to 4.63 for Sc, from 2.00 to 5.37 for Bi and from −3.75 to 0.05 for Se.", "Spin–orbit coupling more than halves the gap in r²SCAN+rVV10, so these values, which leave it out, may be far off."]}, "run_times": {"this_property": ["r²SCAN+rVV10 finite-difference Γ-point phonons with their ground state (5 atoms, 242 k-points): 37 s on 16 vCPUs (AMD EPYC).", "r²SCAN DFPT permittivity and Born charges with their ground state (5 atoms, 242 k-points, further k-points of its own for the field's response): 29 s on 16 vCPUs (AMD EPYC).", "Together these used 18 vCPU-minutes."]}}